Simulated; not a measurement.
{"formula": "OsSi", "space_group": "P2_13", "property": "the paramagnet's gap, local moments and mass enhancement, from its d electrons' repulsion", "method": {"name": "DFT+DMFT, starting from the crystal as relaxed in r²SCAN", "program": "w2dynamics 1.1.5; Quantum ESPRESSO 7.5; TRIQS 4.0.2", "settings": {"double_counting": "fixed", "bands": "pbesol", "kelvin": 600, "anion_u": true}, "run_in": "PBEsol+DMFT at 600 K with a fixed double counting", "by_quantity": ["band gap: PBEsol+DMFT at 600 K with a fixed double counting, paramagnetic"], "in_general": "Dynamical mean-field theory solves open d shells' density–density repulsion by quantum Monte Carlo, without magnetic order, spin–orbit coupling or correlations between atoms. It starts from DFT, with a fixed U lowering anions' p levels. U is from linear response (±0.5 eV), and J 70% of the atom's. Gaps are mostly within 1 eV of measurement (Fe₂O₃'s is nearly doubled), γ within about threefold. Some Mott insulators stay metallic. This calculation starts from PBEsol's bands. In our tests its gaps on r²SCAN's and PBEsol's bands differed by up to about 0.8 eV, either way. On r²SCAN's its γ was lower in 9 of 10 metals, typically by 15%, and so further below measurement in 8. On r²SCAN's bands over a third of the high-spin oxides of Mn, Fe and Co didn't settle, and so got no values. On PBEsol's, the fluoride MnF₂'s gap is 2 to 4 eV too narrow. Quantum ESPRESSO gives the bands and U. TRIQS gives the orbitals and lattice sums, and w2dynamics the Monte Carlo, which TRIQS repeats. Our own scripts run the loop, fit the self-energy, and derive gaps, masses and γ.", "caveats": ["A broad band may give none, though it holds many states. The gap is found from a self-energy that is continued from imaginary frequencies, so gaps that differ by under about 0.4 eV may differ only by noise.", "Hund's coupling, the double counting and the use of a U on anions were chosen here to suit measured gaps, masses and heat capacities, perhaps including this crystal's."]}, "values": {"paramagnet's_state_by_DMFT_(insulator_semimetal_bad_metal_damped_metal_or_Fermi_liquid)": "insulator", "paramagnet's_gap_by_DMFT_in_eV": 0.5, "magnetic_ions'_share_of_the_states_at_the_poorer_edge_of_the_gap_by_DMFT_taken_as_0_if_there_is_no_gap_or_a_wide_band_sets_it_in_%": 0, "mass_enhancement_by_DMFT": null, "electronic_heat_capacity_coefficient_γ_by_DMFT_per_formula_unit_in_mJ/(mol_K²)": null, "paramagnet's_largest_lasting_local_moment_along_one_axis_by_DMFT_in_μB": 0, "largest_instantaneous_local_moment_along_one_axis_by_DMFT_in_μB": 1.46}, "structure": {"cell": {"a": 4.758}, "sites": [["Os", "4a", 0.1264, 0.1264, 0.1264], ["Si", "4a", 0.4145, 0.4145, 0.4145]], "relaxed_in": "r²SCAN", "starting_structure": "a measured one from the Crystallography Open Database"}, "notes_on_the_results": {"notes": ["DFT+DMFT of the paramagnet at 600 K, by w2dynamics and TRIQS on Quantum ESPRESSO's PBEsol bands without spin. The d shells have U from linear response and J at 70% of the free atom's: 4.0 and 0.57 eV for Os. Spin–orbit coupling is left out, though in Os it can decide the state. The double counting is fixed at the bands' own d counts, which holds the shells near those, in place of the density's feedback.", "The paramagnet is an insulator, with a gap of 0.5 eV, where the bands have a gap of 0.5 eV. In their nearest 0.5 eV, the main bodies of states are 77% Os d on the filled side and 87% Os d on the empty one.", "Os's d shell holds 7.41 electrons with its share of the bonds (7.36 in the bands), and that number fluctuates by ±1.03. Electrons in each orbital, lowest level first: 1.60; 1.62 × 2; 1.28 × 2.", "Os's moment is 1.46 μB at any instant, as a root mean square along one axis, and 0.00 μB of that lasts rather than being screened. Its d states peak at about −4.0, +0.5 and +2.9 eV from the middle of the gap. Peaks that lie over 1 eV away are rough, and may merge. A broad band may give none, though it holds many states. The gap is found from a self-energy that is continued from imaginary frequencies, so gaps that differ by under about 0.4 eV may differ only by noise."]}, "run_times": {"this_calculation": ["Quantum ESPRESSO, DFPT@PBEsol linear-response Hubbard U with its ground state (8 atoms, 1 perturbed atom, coarse k- and q-meshes): 3.7 min on 16 vCPUs (AMD EPYC)."]}}